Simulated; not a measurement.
{"formula": "MgHfV2O6", "space_group": "P1", "property": "dielectric response", "method": {"name": "r²SCAN+U (U = 1 eV on V) finite displacements for the vibrations and the Born charges, by forces and Berry phases, and HSE06 perturbation theory for the electronic permittivity, at 0 K, in its magnetic order", "program": "dft", "known_error": "In our tests of this method on magnetic insulators in which HSE06 gave a value, most of them with a U, the electronic permittivity was typically 5% from the measured one (12 crystals, whose mean errors reached 10%), and the static one typically 7% (15, many measured at room temperature, whose mean errors reached 21%)."}, "notes": ["Perturbation theory here doesn't take r²SCAN with spin, so the electronic permittivity is HSE06's, on the same structure.", "The indices and the reflectance, at normal incidence, hold well below the gap and above the vibrations, and the polarisability is by Clausius and Mossotti's relation. A single permittivity is a mean over directions, and the single index and the reflectance follow from the mean electronic permittivity. The principal indices are listed lowest first, and the birefringence is their spread.", "Tensors have x along a and y in the plane of a and b, and a Born tensor is that of the atom at its site's listed position, with a row for each direction of the field. An element's sites are numbered in the structure's order.", "The listed frequencies are harmonic, at Γ and transverse, with each degenerate set given once. Stability away from Γ wasn't calculated.", "The static permittivity is for a cell that keeps its shape, so it leaves out any part from a piezoelectric strain.", "The values leave out spin–orbit coupling.", "The remaining notes are on the crystal's structure and ground state.", "In our tests on oxides, the gap in r²SCAN with a U missed measured ones by 0.5 eV on average, and was about as often too wide as too narrow.", "r²SCAN+U can choose the wrong magnetic order, or give one to a crystal that really has none.", "With a U, an order of the d orbitals can distort a crystal far more than it really does."], "caution": "Some of these results are doubtful; see the notes after them.", "values": {"static_permittivity": 14.6, "electronic_permittivity": 4.44, "ionic_permittivity": 10.2, "refractive_index": 2.11, "principal_refractive_indices": [2.073, 2.11, 2.14], "birefringence": 0.067, "reflectance_below_the_gap": 0.127, "electronic_polarisability_Å3_per_formula_unit": 13.7, "static_permittivity_tensor": [[14.6, -1.7, 0.2], [-1.7, 14.4, 0.3], [0.2, 0.3, 14.8]], "electronic_permittivity_tensor": [[4.53, -0.07, 0.03], [-0.07, 4.49, 0.03], [0.03, 0.03, 4.31]], "born_charges_e": [{"site": "Mg", "mean": 2.21, "tensor": [[2.27, -0.06, -0.09], [0.03, 2.17, -0.12], [0.02, -0.02, 2.2]]}, {"site": "Hf", "mean": 5.04, "tensor": [[5.23, -0.38, 0.09], [0.33, 5.41, 0.27], [-0.05, -0.06, 4.48]]}, {"site": "V1", "mean": 3.45, "tensor": [[3.75, -0.1, -0.07], [-0.92, 3.54, -0.34], [-0.17, -0.33, 3.05]]}, {"site": "V2", "mean": 3.68, "tensor": [[3.73, -0.55, 0.21], [-0.12, 3.26, 0.28], [0.48, 0.57, 4.03]]}, {"site": "O1", "mean": -2.27, "tensor": [[-2.68, -0.25, -0.2], [-0.38, -1.68, -0.43], [-0.27, -0.36, -2.44]]}, {"site": "O2", "mean": -2.5, "tensor": [[-2.78, 0.33, -1.07], [0.05, -2.46, 0.05], [-1.23, 0.2, -2.26]]}, {"site": "O3", "mean": -2.46, "tensor": [[-2.35, 0.01, 0.33], [-0.03, -2.78, -0.87], [0.34, -1.15, -2.25]]}, {"site": "O4", "mean": -2.37, "tensor": [[-1.61, -0.11, -0.22], [0.08, -3.16, 0.49], [-0.33, 0.65, -2.34]]}, {"site": "O5", "mean": -2.33, "tensor": [[-2.7, 0.32, 0.4], [0.29, -2.26, 0.64], [0.57, 0.58, -2.04]]}, {"site": "O6", "mean": -2.45, "tensor": [[-2.86, 0.79, 0.62], [0.66, -2.06, 0.03], [0.64, -0.08, -2.42]]}], "infrared_active_frequencies_cm-1": [173, 190, 199, 266, 270, 289, 295, 305, 323, 337, 351, 359, 366, 390, 395, 436, 442, 449, 465, 466, 508, 527, 550, 582, 590, 624, 674], "permittivity_that_each_adds": [0.32, 0.51, 0.31, 0.3, 0.27, 0.02, 0.25, 0.47, 1.35, 0.49, 0.31, 0.88, 0.12, 0.41, 0.08, 0.64, 0.23, 1.06, 0.7, 0.83, 0.13, 0.04, 0.28, 0.1, 0.06, 0.04, 0.01], "other_optical_frequencies_cm-1": [], "highest_polar_longitudinal_frequency_cm-1": 764}, "structure": {"cell": {"a": 5.138, "b": 5.165, "c": 5.505, "alpha": 91.07, "beta": 117.34, "gamma": 119.18}, "sites": [["Mg", "1a", 0, 0, 0], ["Hf", "1a", 0.0029, 0.501, 0.502], ["V", "1a", 0.584, 0.7991, 0.3756], ["V", "1a", 0.588, 0.2972, 0.8835], ["O", "1a", 0.0797, 0.4077, 0.1697], ["O", "1a", 0.1021, 0.1965, 0.6793], ["O", "1a", 0.4861, 0.9104, 0.6745], ["O", "1a", 0.4913, 0.0842, 0.185], ["O", "1a", 0.7654, 0.5913, 0.6681], ["O", "1a", 0.7646, 0.6843, 0.176]], "relaxed_in": "r²SCAN+U (U = 1 eV on V)", "starting_structure": "a calculated one from the Alexandria database"}, "ground_state": {"method": "r²SCAN+U", "program": "dft", "energy_above_hull_meV_per_atom": 71, "magnetic_order": "antiferromagnetic"}, "notes_on_the_results": {"notes": ["Of the 10.2 that the ions add to the mean permittivity, 1.35 comes from the vibration at 323 cm⁻¹ (kinetic energy 59% O and 38% V), 1.06 from that at 449 cm⁻¹ (83% O and 12% V) and 0.88 from that at 359 cm⁻¹ (57% O and 36% V). The lowest vibration that adds 0.1 or more is at 173 cm⁻¹ (43% Hf, 37% V and 10% O), and adds 0.32. The polar vibrations' mean frequency, weighted by what each adds and taken over inverse squares, is 322 cm⁻¹.", "The lowest optical vibration's kinetic energy is 43% Hf, 37% V and 10% O, and the highest one's 100% O.", "Where the gap without exact exchange is narrow or closed, as it is here, HSE06's electronic permittivity can be far off.", "For comparison, the crystal was relaxed again and calculated wholly in PBEsol, with a U of 2.4 eV on V. Its volume there is 0.7% smaller. Its gap on the k-mesh is then 1.42 eV. That gives a mean electronic permittivity of 5.60 and a static one of 16.1, with the lowest vibration at 169 cm⁻¹. That relaxation, and any run in PBEsol with phonons or Berry phases, count in this record's times, but not in its values.", "The remaining notes are on the crystal's structure and ground state.", "The crystal's relaxation began in space group R3 with 10 atoms in the primitive cell, and didn't keep that symmetry.", "Against the structure on which the magnetic orders were first compared, the lowest one's relaxation strains the crystal by up to 1.3% and shifts atoms by up to 0.05 Å."]}, "run_times": {"this_property": ["r²SCAN+U finite-difference Γ-point phonons with their ground state (20 atoms, 108 k-points, spin-polarised): 96 min on 16 vCPUs (Intel Xeon).", "r²SCAN+U single point with Berry-phase polarisation, 61 runs (20 atoms, 245 k-points, spin-polarised): 50 s to 3.5 min each on 16 vCPUs, summing to 2.2 h.", "HSE06 single point (20 atoms, 48 k-points, spin-polarised): 34 min on 16 vCPUs (Intel Xeon).", "HSE06 DFPT permittivity and Born charges with their ground state (20 atoms, 48 k-points, further k-points of its own for the field's response, spin-polarised): 20 min on 32 vCPUs (Intel Xeon).", "PBEsol+U single point, 4 runs (20 atoms, spin-polarised): from 12 s (24 k-points, light settings) to 57 s (48 k-points) on 4 vCPUs (Intel Xeon), summing to 2.3 min.", "PBEsol+U single point (20 atoms, 196 k-points, spin-polarised): 40 s on 16 vCPUs (Intel Xeon).", "PBEsol+U search for the lowest filling of the orbitals, 2 runs (20 atoms, 18 k-points, spin-polarised, light settings): 13 to 79 s each on 4 vCPUs (Intel Xeon).", "PBEsol+U relaxation (20 atoms, 48 k-points, spin-polarised, 7 steps): 24 s on 16 vCPUs (Intel Xeon).", "PBEsol+U single point with band energies, 2 runs (20 atoms, 196 k-points, spin-polarised): 31 s (bands at 134 k-points) and 57 s (bands at 75 k-points) on 16 vCPUs.", "PBEsol+U DFPT Γ-point phonons, permittivity and Born charges with their ground state (20 atoms, 108 k-points, 144-point k-mesh for the field's response in a reduced basis, spin-polarised): 3.7 h on 16 vCPUs (Intel Xeon).", "Together these used 140 vCPU-hours."]}}